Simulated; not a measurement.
{"formula": "KCl", "space_group": "Fm-3m", "property": "the electronic and static permittivities, Born charges and optical vibrations at Γ", "method": {"name": "the dielectric response, starting from the crystal as relaxed in B3LYP", "program": "our DFT code", "run_in": "B3LYP", "as_run": ["Our DFT code calculated the response to a field and the vibrations at Γ by perturbation theory in B3LYP, for the relaxed crystal."], "by_quantity": ["birefringence: B3LYP, of the electrons alone, at long wavelengths; in size", "refractive index: B3LYP, of the electrons alone, at long wavelengths"], "in_general": "Perturbation theory gives the electronic permittivity and, except in most magnets, the Born charges. Where it can't take the ground state's functional, another stands in. Harmonic vibrations give the ions' part. Against measurements, r²SCAN's electronic permittivity was typically 5% off (HSE06's 2%), at worst 31% high or 66% low, and the top frequency 3%. Across 120 crystals, r²SCAN's static permittivity was typically 4% off below 20, and 21% above. Our DFT code gives the electrons' response and force constants. A repeat uses VASP. Our own scripts take slopes where runs give only forces or Berry phases, impose symmetry and sum rules, find the modes, and apply Gonze and Lee's formulas."}, "notes": ["Our DFT code calculated the response to a field and the vibrations at Γ by perturbation theory in B3LYP, for the relaxed crystal."], "values": {"electronic_permittivity": 2.18, "static_permittivity": 5.3, "refractive_index": 1.476, "birefringence": 0, "lowest_optical_vibration_at_Γ_in_cm⁻¹": 127, "highest_vibration_at_Γ_without_the_longitudinal_shift_in_cm⁻¹": 127, "highest_vibration_at_Γ_with_the_longitudinal_shift_in_cm⁻¹": 199}, "structure": {"cell": {"a": 6.399}, "sites": [["K", "4a", 0, 0, 0], ["Cl", "4b", 0.5, 0.5, 0.5]], "relaxed_in": "B3LYP", "starting_structure": "a measured one from the Crystallography Open Database"}, "notes_on_the_results": {"notes": ["Electronic permittivity ε∞, with the ions held: 2.18. Well below the gap and above the vibrations, the mean gives a refractive index of 1.476.", "Born charges in e, as means over directions: K +1.12, Cl −1.12.", "Static permittivity, with the ions free and the cell held: 5.32. The ions' part comes from the vibration at 127 cm⁻¹, whose kinetic energy is 52% Cl and 48% K.", "Optical vibrations at Γ, without the longitudinal shift, in cm⁻¹: 127* (×3). Those marked * are infrared-active. With the field that a long polar wave brings, the highest frequency in any direction is 199 cm⁻¹."]}, "run_times": {"this_calculation": ["Our DFT code, B3LYP DFPT Γ-point phonons with their ground state (2 atoms, 5×5×5 k-mesh): 96 s on 16 vCPUs (Intel Xeon).", "Our DFT code, B3LYP single point (2 atoms, 4×4×4 k-mesh): 2 s on 16 vCPUs (Intel Xeon).", "Our DFT code, B3LYP DFPT permittivity and Born charges with their ground state (2 atoms, 4×4×4 k-mesh): 5 s on 16 vCPUs (Intel Xeon).", "Together these used 27 vCPU-minutes."]}}